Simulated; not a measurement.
{"material": "perovskite SrZrO₃ with 1 Y for Zr and 1 Ta for Zr in 8 formula units, in the lowest arrangement found, stress-free", "wanted": "its permittivity, soft modes and gap, as a capacitor's dielectric", "series": ["perovskite SrMO₃ with 1 Y for M and 1 Ta for M in 8 formula units, in the lowest arrangement found, stress-free: M changes", "perovskite AZrO₃ with 1 Y for Zr and 1 Ta for Zr in 8 formula units, in the lowest arrangement found, stress-free: A changes", "perovskite SrZrO₃ with 1 M for Zr and 1 Ta for Zr in 8 formula units, in the lowest arrangement found, stress-free: M changes", "perovskite SrZrO₃ with 1 Y for Zr and 1 M for Zr in 8 formula units, in the lowest arrangement found, stress-free: M changes", "perovskite SrZrO₃ with 1 Y for Zr in 8 formula units, made neutral, in the lowest arrangement found, stress-free: what makes it neutral changes"], "method": "Plane-wave PAW DFT in VASP 6.6.1 (a patched build, r10), at 0 K and without spin, in a neutral periodic cell, Sr₈Zr₆YTaO₂₄. It has a cutoff of 600 eV, mostly the GW potentials, a correction for Pulay stress, and 8 k-points, moved a quarter of a step off Γ. The learned potential PET-MAD relaxed all 3 distinct arrangements of the added and missing atoms. It then searched for distortions from 40 shaken starts, and PBEsol relaxed its lowest 3 minima and went on from the lowest. As the cell repeats, its added Ta and Y atoms form endless rows of sites under 4 Å apart. Each functional relaxed the atoms and the lattice itself, and went on downhill wherever a vibration at Γ was unstable, alone or with a strain, whose stiffness was taken from the learned potential. So only distortions with this cell's period were tried. Force constants are by central differences: along all 117 directions in PBEsol, and along the soft and polar ones (21 in r²SCAN+rVV10 and 21 in the LDA) in the others, with PBEsol's between the rest. Optical permittivities and Born charges are by perturbation theory, which VASP doesn't have for meta-GGAs. So each permittivity that is labelled r²SCAN+rVV10 has that functional's structure and forces, but PBEsol's optical part and Born charges on that structure. For fields of 1 MV/cm, the atoms are relaxed at fixed strain under the field's forces on their zero-field Born charges, with the symmetry that the field leaves. Gaps are on a finer mesh through Γ. A hybrid's is for the r²SCAN+rVV10 structure, as PBEsol's gap there plus the hybrid's change from it on a coarse mesh. The dielectric-dependent hybrid is PBE0 with its share of exact exchange set to 1 over PBEsol's mean optical permittivity there.", "definitions": "Permittivities are relative and at fixed strain, for one domain with classical ions at 0 K, and have no part from moving walls, hopping defects or carriers. a, b and c are the conventional axes of the ideal perovskite structure, as this cell deforms them. Where it shears them, values along a, b and c are along the three perpendicular directions that lie nearest to them. A mean is a third of the trace. A numerical range is for every force constant being 0.1 eV/Å² stiffer or softer, and a permittivity is given as over a value where a direction that carries a dipole is too flat to resolve. The permittivity between two fields is the change in electric displacement over the change in field, each applied to the relaxed cell. An axis's soft mode is the lowest transverse vibration that gives at least a tenth of the ions' permittivity along it, or else the one that gives most. Where several give about a tenth, a slight change in the forces can change which that is. A negative frequency is an imaginary one. A polar distortion is one that allows a polarisation which the ions on their ideal sites wouldn't, and may be only a dopant's off-centring. Shifts are from the nearest ideal sites, less the anions' mean shift. Their polarisation has no part from the electrons, and includes that of the atoms that move around a dopant or vacancy, which isn't ferroelectricity. Space groups hold within 0.012 Å, and coordinations are Hoppe's effective ones. A cell's framework is the bonds of the cations on Zr's sites, up to 1.3 times each one's mean length. The cell counts as its phase while it keeps most of the ideal framework's bonds, gains few others, and keeps roughly its shape, so it may be tilted, distorted, or rebuilt around a dopant.", "known_errors": ["Against measurements, where the first method is judged by marks that were set beforehand. In these checks alone, a cell with any polar distortion counts as having a 1/ε of 0, since none of the measured crystals is ferroelectric.", "1/ε of zirconates, hafnates, scandates and like perovskites at room temperature, in r²SCAN+rVV10, PBEsol and the LDA: 22 values are off by a mean 10%, 13% and 11%, or with signs −2.5%, −8% and −2.3% (mark 20%). That passes.", "1/ε between undoped oxides or their axes, in r²SCAN+rVV10, PBEsol and the LDA: 20 changes are off by 23%, 24% and 26% of their mean size (mark 50%); the sign is right in 20, 20 and 20 of 20 (mark 80%). That passes. Scored again afterwards, with each polar cell's own permittivity: 20 changes are off by 24%, 26% and 26% of their mean size; the sign is right in 20, 19 and 20 of 20.", "1/ε with doping or alloying, in rutile, perovskites and MgO, where Al in rutile has only a sign, in r²SCAN+rVV10, PBEsol and the LDA: 7 changes are off by 132%, 122% and 136% of their mean size (mark 50%); the sign is right in 8, 5 and 7 of 10 (mark 80%). That misses. Scored again afterwards, with each polar cell's own permittivity: 7 changes are off by 62%, 72% and 63% of their mean size; the sign is right in 8, 6 and 7 of 10.", "The permittivity in a field has no check against measurements for such oxides.", "Undoped oxides' soft modes at room temperature, in r²SCAN+rVV10, PBEsol and the LDA: 11 values are off by a mean 17%, 27% and 15%, or with signs −14%, −27% and −9% (mark 15%). That misses.", "Undoped oxides' lattice constants at room temperature, in r²SCAN+rVV10, PBEsol and the LDA: 12 values are off by a mean 0.2%, 0.3% and 1.2%, or with signs −0.2%, −0.3% and −1.2% (mark 0.5%). That passes.", "Undoped oxides' optical permittivity, which for the first method is PBEsol's on its structure, in r²SCAN+rVV10, PBEsol and the LDA: 7 values are off by a mean 15%, 16% and 15%, or with signs 15%, 16% and 15% (mark 10%). That misses.", "Undoped oxides' gaps, mostly optical ones, in HSE06, the dielectric-dependent hybrid, r²SCAN+rVV10, PBEsol and the LDA: 18 values are off by a mean 8%, 6%, 29%, 42% and 40%, or with signs −2.6%, 3.0%, −29%, −42% and −40% (mark 10%); 11 changes are off by 38%, 20%, 38%, 48% and 43% of their mean size (mark 50%); the sign is right in 10, 11, 10, 9 and 10 of 11 (mark 80%). That passes.", "A ferroelectric cell's permittivity is that of one frozen domain. So a dopant or strain that makes it more polar can lower it here, and yet raise it at room temperature, by bringing the Curie point nearer. No such permittivity has a check against measurements.", "A finer k-mesh moved a soft mode's force constant by up to 0.1 eV/Å² in rutile, anatase and SrTiO₃, which is about 3% of a permittivity of 100, and 30% of one of 1,000. Equivalent axes can differ by as much. Four cases were repeated whole on finer meshes, which moved their gaps by under 1%.", "In the first 63 repeats in Quantum ESPRESSO, with other potentials, PBEsol's 1/ε differed by a median 3%. Soft crystals differed more: KTaO₃'s permittivity was about 330 here and 2,500 there, and BaO's 109 and 75.", "A doped cell is one arrangement, and not an average over them. So the arrangement, and the cell's shape, can decide the sign of a change, and of a trend with the share.", "The learned potential slightly favours polar forms. Of the first 135 cells that were searched again from another seed, two ended lower, by 1 and 4 meV per formula unit. "], "static_permittivity_along_a_b_c": {"r²SCAN+rVV10": [42.0, 32.0, 44.3], "PBEsol": [45.5, 34.4, 50.4]}, "mean_static_permittivity": {"r²SCAN+rVV10": 39.4, "PBEsol": 43.4}, "principal_static_permittivities": {"r²SCAN+rVV10": [31.7, 41.4, 45.2], "PBEsol": [34.2, 45.2, 50.9]}, "optical_permittivity_along_a_b_c": {"PBEsol on the r²SCAN+rVV10 structure": [4.62, 4.63, 4.6], "PBEsol": [4.63, 4.64, 4.6]}, "along c (the most polarisable axis in PBEsol)": {"static_permittivity's_numerical_range": {"r²SCAN+rVV10": [42.4, 46.4], "PBEsol": [47.8, 53.4]}, "permittivity_between_fields_of_±1_MV_per_cm": {"r²SCAN+rVV10": 44.2, "PBEsol": 50.0}, "polarisation_gained_in_each_field_uC_per_cm2": {"r²SCAN+rVV10": [3.82, 3.82], "PBEsol": [4.34, 4.34]}, "energy_stored_in_each_field_J_per_cm3": {"r²SCAN+rVV10": [1.9, 1.9], "PBEsol": [2.15, 2.15]}}, "its_share_of_the_ions'_permittivity": {"r²SCAN+rVV10": [0.19, 0.1, 0.2], "PBEsol": [0.19, 0.12]}, "the_cell's_lowest_and_highest_optical_vibration_per_cm": {"PBEsol": [63, 788]}, "gap_eV": {"r²SCAN+rVV10": 3.65, "PBEsol": 3.13, "HSE06": 4.75, "dielectric-dependent hybrid": 5.19}, "dielectric-dependent_hybrid's_share_of_exact_exchange": 0.216, "space_group": {"r²SCAN+rVV10": "P-1", "PBEsol": "P-1", "LDA": "P-1"}, "a_b_c_A": {"r²SCAN+rVV10": [4.106, 4.113, 4.099], "PBEsol": [4.097, 4.103, 4.087]}, "angles_deg": {"r²SCAN+rVV10": [90.0, 90.0, 90.5], "PBEsol": [90.0, 90.0, 90.6]}, "volume_per_formula_unit_A3": {"r²SCAN+rVV10": 69.21, "PBEsol": 68.69}, "mean_polar_shift_of_Zr_along_a_b_c_A": {"r²SCAN+rVV10": [0.0, 0.0, 0.0], "PBEsol": [0.0, 0.0, 0.0]}, "mean_angle_at_the_anions_that_join_octahedra_deg": {"r²SCAN+rVV10": 155.1, "PBEsol": 154.5}, "what_explains_them_in_r²SCAN+rVV10": {"by_element": {"Sr": {"mean_bond_A": 2.663, "shortest_bond_A": 2.442, "coordination": 7.6, "largest_shift_A": 0.22, "mean_PBEsol_born_charge_along_a_b_c_e": [2.49, 2.55, 2.45]}, "Zr": {"mean_bond_A": 2.098, "shortest_bond_A": 2.046, "coordination": 6.0, "largest_shift_A": 0.0, "mean_PBEsol_born_charge_along_a_b_c_e": [5.88, 5.91, 5.9]}, "Ta": {"mean_bond_A": 2.0, "shortest_bond_A": 1.961, "coordination": 6.0, "largest_shift_A": 0.0, "mean_PBEsol_born_charge_along_a_b_c_e": [7.09, 6.63, 7.15]}, "Y": {"mean_bond_A": 2.213, "shortest_bond_A": 2.194, "coordination": 6.0, "largest_shift_A": 0.0, "mean_PBEsol_born_charge_along_a_b_c_e": [4.49, 4.39, 4.42]}, "O": {"largest_shift_A": 0.55, "mean_PBEsol_born_charge_along_a_b_c_e": [-2.78, -2.79, -2.77]}}, "framework's_bonds": {"ideal": 48, "lost": 0, "new": 0}, "valence_edge": {"over_the_mean_potential_at_the_oxygen_cores_eV": 121.73, "elements'_shares": {"O": 0.86, "Y": 0.1}}, "conduction_edge": {"over_the_mean_potential_at_the_oxygen_cores_eV": 125.38, "elements'_shares": {"Zr": 0.49, "Ta": 0.39, "O": 0.07, "Sr": 0.05}}}, "changes": {"from": "perovskite SrZrO₃, stress-free", "1000 over the mean static permittivity": {"r²SCAN+rVV10": -3.7, "PBEsol": -3.8, "methods_agree_on_the_sign": "yes"}, "the permittivity between fields of ±1 MV/cm along the most polarisable axis": {"r²SCAN+rVV10": 8.3, "PBEsol": 10.6, "methods_agree_on_the_sign": "yes"}, "the gap, in eV": {"r²SCAN+rVV10": -0.65, "PBEsol": -0.63, "HSE06": -0.6, "dielectric-dependent hybrid": -0.58, "methods_agree_on_the_sign": "yes"}}, "r²SCAN+rVV10_structure": {"cell_A": [[8.212, -0.034, 0.002], [-0.034, 8.225, 0.0], [0.002, 0.001, 8.197]], "fractional_positions": {"Sr": "0.0204 0.9876 0.0007; 0.9808 0.0123 0.4995; 0.0097 0.4847 0.0015; 0.9843 0.5223 0.4999; 0.5157 0.9777 0.0001; 0.4903 0.0153 0.4985; 0.5192 0.4877 0.0005; 0.4796 0.5124 0.4993", "Zr": "0.2500 0.2500 0.2500; 0.2500 0.7500 0.2500; 0.7500 0.2500 0.2500; 0.7500 0.2500 0.7500; 0.7500 0.7500 0.2500; 0.7500 0.7500 0.7500", "Ta": "0.2500 0.2500 0.7500", "Y": "0.2500 0.7500 0.7500", "O": "0.2707 0.2956 0.9918; 0.0008 0.2136 0.2159; 0.2849 0.0030 0.2100; 0.2293 0.2044 0.5082; 0.0081 0.2129 0.7807; 0.2886 0.0189 0.7922; 0.1895 0.7225 0.0094; 0.9989 0.7843 0.2980; 0.2151 0.4970 0.2900; 0.3105 0.7775 0.4906; 0.9910 0.7890 0.6987; 0.2114 0.4811 0.7078; 0.7096 0.2215 0.9991; 0.4992 0.2864 0.2841; 0.7142 0.0007 0.2878; 0.7904 0.2785 0.5009; 0.4919 0.2871 0.7193; 0.7111 0.0028 0.7131; 0.7860 0.7959 0.0012; 0.5011 0.7157 0.2020; 0.7858 0.4993 0.2122; 0.7140 0.7041 0.4988; 0.5090 0.7110 0.8013; 0.7889 0.4972 0.7869"}}, "run_times": ["a search with the learned potential PET-MAD (40 atoms): 160 s on 16 vCPUs (Intel Xeon).", "PBEsol relaxation in VASP, 4 runs (40 atoms): 267 to 449 s each on 32 vCPUs (AMD EPYC, Intel Xeon).", "PBEsol forces on displaced atoms in VASP, 8 runs (40 atoms): 1,174 to 3,572 s each on 32 vCPUs (AMD EPYC, Intel Xeon).", "r²SCAN+rVV10 relaxation in VASP (40 atoms): 1,539 s on 32 vCPUs (AMD EPYC).", "PBEsol permittivity and Born charges by perturbation theory in VASP, 2 runs (40 atoms): 1,906 to 2,600 s each on 32 vCPUs (AMD EPYC, Intel Xeon).", "r²SCAN+rVV10 forces on displaced atoms in VASP, 6 runs (40 atoms): 1,015 to 1,300 s each on 32 vCPUs (AMD EPYC, Intel Xeon).", "r²SCAN+rVV10 relaxation under constant forces in VASP (40 atoms): 1,350 s on 32 vCPUs (AMD EPYC).", "r²SCAN+rVV10 levels on a fine mesh in VASP (40 atoms): 1,399 s on 32 vCPUs (Intel Xeon).", "PBEsol relaxation under constant forces in VASP (40 atoms): 400 s on 32 vCPUs (Intel Xeon).", "PBEsol levels on a fine mesh in VASP, 2 runs (40 atoms): 504 to 2,104 s each on 32 vCPUs (AMD EPYC, Intel Xeon).", "LDA relaxation in VASP (40 atoms): 680 s on 32 vCPUs (Intel Xeon).", "LDA forces on displaced atoms in VASP, 3 runs (40 atoms): 624 to 2,518 s each on 32 vCPUs (AMD EPYC).", "LDA permittivity and Born charges by perturbation theory in VASP (40 atoms): 1,992 s on 32 vCPUs (Intel Xeon).", "LDA relaxation under constant forces in VASP (40 atoms): 312 s on 32 vCPUs (Intel Xeon).", "LDA levels on a fine mesh in VASP (40 atoms): 435 s on 32 vCPUs (Intel Xeon).", "HSE06 single point in VASP (40 atoms): 3,123 s on 32 vCPUs (AMD EPYC).", "dielectric-dependent hybrid single point in VASP (40 atoms): 1,199 s on 32 vCPUs (Intel Xeon)."]}